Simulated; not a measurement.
{"formula": "Ba4Bi2O", "space_group": "I4mm", "property": "point defect", "of": {"defect": "Bi on O's site"}, "method": {"name": "HSE06 supercell at one k-point, with the atoms held where r²SCAN+rVV10 left them after a search in PBEsol, and corrected for its size", "program": "VASP 6.6.1, with our DFT code for the band gap and the permittivities, and pydefect 0.10.1 for the correction"}, "notes": ["Charges from +3 to −1 were calculated, in a supercell of 56 atoms whose images lie 10.5 Å apart. There, at one mean-value k-point, away from Γ, VASP relaxed 18 defect structures with PBEsol, and then, with r²SCAN+rVV10, the best at each charge that the defect held. A relaxation stops, often at its first step in the second functional, once it is predicted to gain under 4 meV more in the first or 8 meV in the second, and that gain is counted. One that runs out of steps may have up to 50 meV left. The size correction (after Kumagai and Oba) uses a static permittivity of 19 to 24 by axis.", "The remaining notes are on the crystal's structure and ground state.", "The ground state's two gaps alone don't show whether spin–orbit coupling has inverted the bands.", "Without spin–orbit coupling, the gap in r²SCAN+rVV10 of a compound of Pb, Bi or Po can be far wider than the real one, as it is in PbTe and Bi₂Te₃.", "With spin–orbit coupling a gap in r²SCAN+rVV10 is usually too narrow, unless the bands are inverted, so it needn't be nearer the real one than the gap without."], "structure": {"cell": {"a": 5.26, "c": 18.766}, "sites": [["Ba", "2a", 0, 0, 0], ["Ba", "2a", 0, 0, 0.3436], ["Ba", "4b", 0, 0.5, 0.1632], ["Bi", "2a", 0, 0, 0.5276], ["Bi", "2a", 0, 0, 0.8023], ["O", "2a", 0, 0, 0.144]], "relaxed_in": "r²SCAN+rVV10", "starting_structure": "a calculated one from the Materials Project"}, "values": {"host_band_gap_eV": 1.07, "stable_charges": [3, 1, 0], "further_charges_may_be_stable": true, "transition_levels": [{"charges": "+3/+1", "above_valence_band_eV": 0.33, "below_conduction_band_eV": 0.74}, {"charges": "+1/0", "above_valence_band_eV": 0.54, "below_conduction_band_eV": 0.53}]}, "ground_state": {"method": "r²SCAN+rVV10", "program": "our DFT code", "energy_above_hull_meV_per_atom": 0, "magnetic_order": "none"}, "notes_on_the_results": {"notes": ["VASP then ran HSE06 on five of the defect's structures and on the perfect cell, with the atoms held. Those are the states that were stable in r²SCAN or might become so, and the hybrid hasn't tested any other charge. The valence-band top is the perfect cell's highest level, moved by r²SCAN's step from its k-point to the true top, and the gap of 1.1 eV is HSE06's by our DFT code. These values leave out spin–orbit coupling, which narrows the ground state's gap by 0.52 eV.", "As the Fermi level rises through the gap, the defect's charge goes from +3 to +1, then 0. (+3/+1) lies 0.33 eV above the valence-band top and 0.74 eV below the conduction-band bottom. It takes more than one electron at once, but there the charge +2 lies 0.10 eV higher, so near that a negative U isn't shown. (+1/0) lies 0.54 eV above the valence-band top and 0.53 eV below the conduction-band bottom. No negative state was found to be stable in the gap (though the crossing (0/−1) lies only 0.48 eV inside the conduction band).", "Counting from the valence-band top, the study from r²SCAN+rVV10's energies, in the same gap, has (+3/+1) at 0.39 eV; (+1/0) at 0.49 eV.", "At a charge of 0, with one unpaired electron and 82% of the atoms' spin on five Ba, it has 2 Bi at 3.16 to 3.21 Å and 4 Ba at 3.25 to 3.82 Å, where O had 5 Ba at 2.65 to 2.70 Å (of which 3 Ba are now 4.16 to 5.57 Å away), and lies 3.2 Å off the site, and one Ba atom has moved 1.3 Å away from the defect's site. At a charge of +1, it has 2 Bi at 3.20 Å and 3 Ba at 3.25 to 3.38 Å, where O had 5 Ba at 2.65 to 2.70 Å (of which 3 Ba are now 4.11 to 5.33 Å away), and lies 3.1 Å off the site, and one Ba atom has moved 1.5 Å away from the defect's site. At a charge of +3, it has 2 Bi at 3.18 Å, 1 O at 3.58 Å and 5 Ba at 3.68 to 3.75 Å, where O had 5 Ba at 2.65 to 2.70 Å (of which 2 Ba are now 4.33 to 4.86 Å away), and lies 2.3 Å off the site, and 2 Ba atoms have moved 2.9 to 3.6 Å off their sites.", "At a charge of 0, +1 and +3 it has moved so far that it is really an interstitial beside a vacancy. Only the nearest neighbours are listed, so longer bonds may be left out."], "on_the_method": {"known_error": "This sort of defect wasn't checked systematically, but donors' levels deeper than 0.1 eV were 0.3 eV from measured ones on average, and anion vacancies' 0.5 eV."}}, "run_times": {"this_property": ["Our DFT code, r²SCAN single point, 2 runs (7 atoms): 6 s (36 k-points) and 18 s (147 k-points) on 4 vCPUs (Intel Xeon).", "Our DFT code, r²SCAN single point with band energies, 2 runs (7 atoms, 100 k-points): 8 s (bands at 3 k-points) and 15 s (bands at 59 k-points) on 4 vCPUs.", "Our DFT code, HSE06 single point with band energies (7 atoms, 75 k-points, bands at 1 k-point): 65 s on 16 vCPUs (AMD EPYC).", "Our DFT code, r²SCAN single point with band energies (7 atoms, 64 k-points, bands at 4 k-points): 9 s on 4 vCPUs (AMD EPYC).", "Our DFT code, r²SCAN DFPT Γ-point phonons, permittivity and Born charges with their ground state (7 atoms, 100 k-points, 600-point k-mesh for the density and further k-points of its own for the field's response): 52 s on 16 vCPUs (AMD EPYC).", "pydefect, finite-size charge corrections, 24 runs: 2 to 3 s each on 4 vCPUs, summing to 57 s.", "Its runs, timed or not, include those on the perfect crystal, and the semilocal search for the defect's structures."]}}